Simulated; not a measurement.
{"formula": "CsF", "space_group": "Fm-3m", "property": "the electronic and static permittivities, Born charges and optical vibrations at Γ", "method": {"name": "the dielectric response, starting from the crystal as relaxed in revPBE", "program": "our DFT code", "run_in": "revPBE", "as_run": ["Our DFT code calculated the response to a field and the vibrations at Γ by perturbation theory in revPBE, for the relaxed crystal."], "by_quantity": ["birefringence: revPBE, of the electrons alone, at long wavelengths; in size", "refractive index: revPBE, of the electrons alone, at long wavelengths"], "in_general": "Perturbation theory gives the electronic permittivity and, except in most magnets, the Born charges. Where it can't take the ground state's functional, another stands in. Harmonic vibrations give the ions' part. Against measurements, r²SCAN's electronic permittivity was typically 5% off (HSE06's 2%), at worst 31% high or 66% low, and the top frequency 3%. Across 120 crystals, r²SCAN's static permittivity was typically 4% off below 20, and 21% above. Our DFT code gives the electrons' response and force constants. A repeat uses VASP. Our own scripts take slopes where runs give only forces or Berry phases, impose symmetry and sum rules, find the modes, and apply Gonze and Lee's formulas."}, "notes": ["Our DFT code calculated the response to a field and the vibrations at Γ by perturbation theory in revPBE, for the relaxed crystal."], "structure": {"cell": {"a": 6.284}, "sites": [["Cs", "4a", 0, 0, 0], ["F", "4b", 0.5, 0.5, 0.5]], "relaxed_in": "revPBE", "starting_structure": "a measured one from the Crystallography Open Database"}, "values": {"electronic_permittivity": 2.17, "static_permittivity": 15.2, "refractive_index": 1.475, "birefringence": 0, "lowest_optical_vibration_at_Γ_in_cm⁻¹": 77, "highest_vibration_at_Γ_without_the_longitudinal_shift_in_cm⁻¹": 77, "highest_vibration_at_Γ_with_the_longitudinal_shift_in_cm⁻¹": 204}, "notes_on_the_results": {"notes": ["Electronic permittivity ε∞, with the ions held: 2.17. Well below the gap and above the vibrations, the mean gives a refractive index of 1.475.", "Born charges in e, as means over directions: Cs +1.28, F −1.28.", "Static permittivity, with the ions free and the cell held: 15.2. The ions' part comes from the vibration at 77 cm⁻¹, whose kinetic energy is 87% F and 13% Cs.", "Optical vibrations at Γ, without the longitudinal shift, in cm⁻¹: 77* (×3). Those marked * are infrared-active. With the field that a long polar wave brings, the highest frequency in any direction is 204 cm⁻¹."]}, "run_times": {"this_calculation": ["Our DFT code, revPBE DFPT Γ-point phonons, permittivity and Born charges with their ground state (2 atoms, 5×5×5 k-mesh): 5 s on 4 vCPUs (AMD EPYC)."]}}